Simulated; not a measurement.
{"formula": "SrCaZn4", "space_group": "Imm2", "property": "plasma frequency and Fermi velocity", "method": {"name": "r²SCAN", "program": "The DFT code and BoltzTraP2 26.3.1", "known_error": "In our tests on 28 metals, its plasma frequencies missed the measured ones by 13% in the median and were mostly too high, most of all in the magnets Fe and FeSn, at 1.7 and 2.6 times the measured."}, "notes": ["BoltzTraP2 interpolated the bands from 662 irreducible k-points. The sums over the Fermi surface are at 300 K, without spin–orbit coupling. The plasma frequency is Drude's, unscreened. All electrons are taken to have one mean free path λ, which isn't calculated. Correlations that make electrons heavier are left out."], "structure": {"cell": {"a": 4.65, "b": 7.571, "c": 7.502}, "sites": [["Sr", "2a", 0, 0, 0], ["Ca", "2b", 0, 0.5, 0.1051], ["Zn", "4d", 0, 0.1819, 0.3984], ["Zn", "4d", 0, 0.3169, 0.7241]], "relaxed_in": "r²SCAN", "starting_structure": "a calculated one from the Alexandria database"}, "values": {"plasma_frequency_eV": 4.04, "rms_fermi_velocity_1e5_m_per_s": 5.28, "resistivity_times_mean_free_path_1e-16_ohm_m2": 17.9, "lowest_plasma_frequency_eV": 3.66, "highest_plasma_frequency_eV": 4.41, "resistivity_times_mean_free_path_along_best_axis_1e-16_ohm_m2": 16.9, "resistivity_times_mean_free_path_along_worst_axis_1e-16_ohm_m2": 18.6}, "ground_state": {"method": "r²SCAN", "program": "dft", "energy_above_hull_meV_per_atom": 8, "magnetic_order": "none"}, "notes_on_the_results": {"notes": ["The plasma frequency is 4.41 eV along a, 4.00 along c and 3.66 along b, with a root mean square of 4.04. On their own k-mesh, these sums have 0.49 states per eV and atom at the Fermi level.", "The resistivity times λ is 16.9 × 10⁻¹⁶ Ω m² along a, 18.2 along c and 18.6 along b, with a harmonic mean of 17.9."]}, "run_times": {"this_property": ["r²SCAN single point with band energies (6 atoms, 360 k-points, bands at 110 k-points): 26 s on 4 vCPUs (AMD EPYC).", "r²SCAN single point with band energies, 4 runs (6 atoms, 360 k-points): from 11 s (bands at 320 k-points) to 20 s (bands at 662 k-points) on 16 vCPUs (AMD EPYC), summing to 57 s.", "BoltzTraP2, band interpolation and Boltzmann transport, 3 runs (6 atoms, 4 bands): from 7 s (110 irreducible k-points) to 7 s (662 irreducible k-points) on 4 vCPUs (AMD EPYC), summing to 21 s.", "Together these used 18 vCPU-minutes."]}}